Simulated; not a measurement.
{"formula": "ScTiCuZn", "space_group": "F-43m", "property": "optical response and colour of a metal", "method": {"name": "r²SCAN", "program": "dft", "known_error": "In our tests on 21 metals, its reflectance near 633 nm missed the measured one by 4 percentage points in the median, but by 19 to 28 in copper, TiN and AuAl₂, and in an earlier test by 38 in VN."}, "notes": ["The spectrum is that of independent particles, without local fields or spin–orbit coupling. The free electrons' damping isn't calculated, but taken as 0.1 eV. The transitions between bands are smeared by 0.1 eV, and their lifetimes, which would smooth peaks and dips, are left out.", "A reflectance is a flat surface's at normal incidence, and the colour is that of its mirror reflection in daylight. They and ε are means over polarisations. The film is free-standing and has that mean ε, and the sunlight is AM1.5G. The sphere is far smaller than the wavelength, and a value for a range is a mean over photon energy. The dip is the lowest clear local minimum from 390 to 750 nm, and its place is only rough.", "r²SCAN puts the filled d bands of Cu too high, so any transitions from them begin too low, in a true metal by some tenths of an eV. These are the figures of the magnetic order that is given, and can change much with that order. The plasma energy and colour can be far off if the moments are false.", "The lowest plasmon is taken as the first energy at which ε₁ rises through zero with an ε₂ under 2, or under 5 if that zero is sharp. The strongest peak of energy loss can lie far higher. Over 8 eV ε₁ often grazes zero, so the plasmon can be many eV wide, and another zero could have counted. Its energy hasn't been tested against measurement.", "The remaining notes are on the crystal's structure and ground state.", "r²SCAN can give a metal moments that are too large, or that the real one lacks, and can choose the wrong order."], "values": {"unscreened_plasma_energy_of_free_electrons_eV": 4.46, "lowest_plasmon_eV": 14.0, "interband_onset_eV": null, "reflectance_percent": {"450 nm": 37, "550 nm": 37, "633 nm": 51, "650 nm": 53}, "permittivity_at_633_nm": {"ε1": -3.7, "ε2": 9.1}, "dip_in_reflectance": {"wavelength_nm": 500, "reflectance_percent": 29}, "interband_ε2": {"0.5 eV": 63, "0.75 eV": 36, "1 eV": 29, "1.25 eV": 18, "1.5 eV": 15, "2 eV": 8.5, "3 eV": 11, "5 eV": 6.4}, "plasmonic_quality_−ε1/ε2_at_633_nm": 0.4, "colour_CIELAB": {"L*": 68, "a*": 14, "b*": 3, "C*": 14}, "sunlight_absorbed_by_an_opaque_piece_percent": 44, "daylight_through_a_10_nm_film_percent": 49, "absorption_of_a_small_sphere_in_water_um2_per_um3": {"400 to 700 nm": 21, "700 to 1350 nm": 7.5}, "mean_interband_ε2_from_800_to_2500_nm": 30}, "structure": {"cell": {"a": 6.391}, "sites": [["Sc", "4a", 0, 0, 0], ["Ti", "4b", 0.5, 0.5, 0.5], ["Cu", "4c", 0.25, 0.25, 0.25], ["Zn", "4d", 0.75, 0.75, 0.75]], "relaxed_in": "r²SCAN", "starting_structure": "a calculated one from the Open Quantum Materials Database"}, "ground_state": {"method": "r²SCAN", "program": "dft", "energy_above_hull_meV_per_atom": 76, "magnetic_order": "ferromagnetic"}, "notes_on_the_results": {"notes": ["The mean ε₁ first rises through zero at 2.26 eV, but with an ε₂ of 7.0 that is too damped to count as a plasmon. The lowest zero that is sharp, or has little loss, is the plasmon at 14.00 eV.", "Up to 8 eV, the mean ε₂ of the transitions between bands has local peaks of 12 at 3.0 eV, 9.5 at 5.7 eV and 9.4 at 6.9 eV. It is already over 1 at 0.3 eV, the lowest energy that is looked at, so no onset is given. A clear window, in which it stays under 1 just above the plasmon, is looked for only where the plasmon lies under 5 eV.", "Between 0.5 and 5 eV, a small sphere of it in water absorbs with its most prominent peak at 4.88 eV, where its cross-section for each volume is 60 μm² per μm³ and ε is 0.08 + 6.8i. The sphere's plasmon needs ε₁ near −3.5 and a small ε₂."]}, "run_times": {"this_property": ["r²SCAN single point with independent-particle optics (4 atoms, 16×16×16 k-mesh, 60 bands, k·p interpolation between the k-points, spin-polarised): 2.3 min on 4 vCPUs (Intel Xeon)."]}}